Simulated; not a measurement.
{"formula": "Y4GeSiC", "space_group": "Cmcm", "property": "orbital make-up of the electronic states", "method": {"name": "r²SCAN, with Löwdin's projections of the states", "program": "our DFT code", "known_error": "In our tests on 61 crystals, our DFT code and VASP agreed within 0.05 eV on a centre and 1 point on a share nine times in ten, but another choice of orbitals often changes a share by 10 to 60% of itself, and typically moves a centre by 0.1 eV, or by 0.3 for an early metal's d and 0.7 for a metal's p."}, "notes": ["Our DFT code projects the states on free atoms' orbitals, made orthogonal by Löwdin's method, and our own script averages over energy, so counts and shares are approximate.", "A shell's centre is the mean energy of the middle 80% of its filled states, over all its element's atoms, and its marks are the means around their 10% and 90% points. Its count includes its share of the bonds, so a formally empty shell has one too.", "Energies are from the Fermi level, and states are counted down to −17 eV. A shell may have gaps between its marks, so its centre is a mean and needn't be a level. Weight in a distant band can pull a mark far out, and the centre too.", "Densities of states are of both spins, and are converged to about 5%, except beside narrow peaks and in dips. Those at the Fermi level are averaged over about 0.1 eV, so beside a steep edge they take in its tail.", "The rest of the states lies in shells that aren't named, such as most elements' outer s, or in no orbital, as between the atoms. Most metals' empty p shells aren't projected on, so their neighbours' counts and shares take in part of that weight.", "The d shell of Y is wide enough to take in part of the neighbours' states, so its weight in the filled states and at the Fermi level can be too high."], "values": {"filled_shells": {"Y 4d": {"electrons_per_atom": 1.9, "centre_eV": null, "lower_mark_eV": null, "upper_mark_eV": -1.0}, "Ge 4s": {"electrons_per_atom": 1.4, "centre_eV": -8.22, "lower_mark_eV": -8.5, "upper_mark_eV": -7.3}, "Ge 4p": {"electrons_per_atom": 3.4, "centre_eV": -1.93, "lower_mark_eV": -3.3, "upper_mark_eV": -1.0}, "Si 3p": {"electrons_per_atom": 3.4, "centre_eV": -1.92, "lower_mark_eV": -3.3, "upper_mark_eV": -1.1}, "C 2p": {"electrons_per_atom": 3.3, "centre_eV": -2.4, "lower_mark_eV": -3.7, "upper_mark_eV": -1.2}}, "states_at_the_fermi_level_per_eV_per_atom": 0.072, "mean_states_per_eV_per_atom_in_ranges_from_the_fermi_level": {"−1.5 to 0 eV": 0.41, "−0.3 to 0 eV": 0.048, "0 to 0.3 eV": 0.19, "0 to 1.5 eV": 0.56}, "shares_at_the_fermi_level_percent": {"Y 4d": 64, "Ge 4p": 12, "Si 3p": 11, "C 2p": 7, "the rest": 5}, "states_at_the_fermi_level_per_eV_per_atom_of_its_element": {"Y 4d": 0.081, "Ge 4s": 0.002, "Ge 4p": 0.059, "Si 3p": 0.058, "C 2p": 0.037}}, "structure": {"cell": {"a": 6.617, "b": 15.158, "c": 6.618}, "sites": [["Y", "4c", 0, 0.0814, 0.25], ["Y", "4c", 0, 0.418, 0.25], ["Y", "8d", 0.25, 0.25, 0], ["Ge", "4c", 0, 0.6125, 0.25], ["Si", "4c", 0, 0.8867, 0.25], ["C", "4c", 0, 0.25, 0.25]], "relaxed_in": "r²SCAN", "starting_structure": "a calculated one from the Alexandria database"}, "ground_state": {"method": "r²SCAN", "program": "our DFT code", "energy_above_hull_meV_per_atom": 45, "magnetic_order": "none"}, "notes_on_the_results": {"notes": ["Part of Y 4d lies far down, among the s bands, which pull its lower mark down to −7.5 eV, and can pull its centre too, which comes out at −2.56 eV, so neither is given as a value.", "Within 1.5 eV of the Fermi level the density of states, per eV and atom and averaged over about 0.1 eV, is highest (1.06) at the lower end of that range. Within 1.5 eV of the Fermi level it is lowest (0.043) at −0.10 eV."]}, "run_times": {"this_property": ["Our DFT code, r²SCAN single point with density of states (14 atoms, 6×6×6 k-mesh, 1,210-point k-mesh for the density of states): 68 s on 16 vCPUs (Intel Xeon)."]}}